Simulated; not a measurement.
{"formula": "Mg3Ti2O7", "space_group": "Cmc2_1", "property": "effective masses", "method": {"name": "r²SCAN without spin–orbit coupling or phonons, as the bare bands' conductivity masses, averaged over each edge's carriers at 300 K", "program": "The DFT code and BoltzTraP2 26.3.1", "known_error": "In our tests against HSE06 with spin–orbit coupling, r²SCAN's mean masses were 8% off for the electrons of 12 semiconductors and 13% off for the holes of nine, which were mostly too light."}, "notes": ["A carrier's mass is the harmonic mean over directions.", "The distance to the next band is the least at one k-point, among the states within 0.1 eV of the edge.", "The remaining notes are on the crystal's structure and ground state.", "In a wide-gap oxide of Ti, V, Nb, Ta, Mo or W, the gap in r²SCAN is typically 0 to 15% below the measured edge of absorption, by our tests."], "values": {"electron_mass_mₑ": 2.7, "electron_masses_by_direction_mₑ": {"along c": 1.3, "along b": 3.8, "along a": 10}, "electron_density_of_states_mass_mₑ": 4.4, "effective_density_of_conduction_states_at_300_K_per_cm3": 2.3e+20, "conduction_bottom_at": "Γ", "distance_to_the_next_conduction_band_eV": 0.01, "hole_mass_mₑ": 2.0, "hole_masses_by_direction_mₑ": {"along a": 0.89, "along b": 3.5, "along c": 8.1}, "hole_density_of_states_mass_mₑ": 3.5, "effective_density_of_valence_states_at_300_K_per_cm3": 1.6e+20, "valence_top_at": "Γ", "distance_to_the_next_valence_band_eV": 0.07}, "structure": {"cell": {"a": 17.729, "b": 5.131, "c": 5.316}, "sites": [["Mg", "4a", 0, 0.2411, 0], ["Mg", "8b", 0.1945, 0.2566, 0.1171], ["Ti", "8b", 0.1061, 0.2579, 0.5587], ["O", "4a", 0, 0.1358, 0.6073], ["O", "8b", 0.0798, 0.422, 0.2179], ["O", "8b", 0.1324, 0.0626, 0.8476], ["O", "8b", 0.2062, 0.3721, 0.4913]], "relaxed_in": "r²SCAN", "starting_structure": "a calculated one from the Alexandria database"}, "ground_state": {"method": "r²SCAN", "program": "dft", "energy_above_hull_meV_per_atom": 72, "magnetic_order": "none"}, "run_times": {"this_property": ["r²SCAN single point with band energies, 5 runs (24 atoms, 36 k-points): from 6 s (bands at 50 k-points) to 34 s (bands at 320 k-points) on 16 vCPUs (AMD EPYC), summing to 2.1 min.", "r²SCAN single point with band energies, 2 runs (24 atoms, 36 k-points): 12 s (bands at 1 k-point) and 20 s (bands at 25 k-points) on 4 vCPUs (AMD EPYC).", "BoltzTraP2, band interpolation and Boltzmann transport (24 atoms, 11 bands, 567 irreducible k-points): 29 s on 4 vCPUs (AMD EPYC).", "Together these used 38 vCPU-minutes."]}}